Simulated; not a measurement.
{"series": "Quadrupole couplings: pairs of H in oxygen vacancies in amorphous Ga–Zn oxide (Ga:Zn = 1:2)", "what_changes": "the site", "about": "These values are gathered from the members' own records, and the series may have further members that aren't given here. A pair of members is compared in the methods that have both. The methods disagree on it if two put it in opposite orders, each by more than any stated margin, and it's otherwise too close to tell if one is within that margin. Signs are counted likewise. A percentage is null where the mean size is within the margin. Agreement between methods doesn't show that they're right.", "quantities": [{"quantity": "the size of ⁷¹Ga's C_Q at the nearest metal to an H on metal at charge 0, in MHz", "methods_and_checks": ["Plane-wave PAW DFT in VASP 6.6.1, with the potentials In_d, Ga_d_GW, Zn, O and H, at 450 eV, in a periodic amorphous cell of about 72 metal atoms, made self-consistent at the one k-point (¼, ¼, ¼). Each run begins with a rough one in PBEsol, which in a charged cell gives a BRMIX warning, as it starts from neutral atoms. Every run is a single point at a structure that r²SCAN relaxed in our DFT code, in a cell that a learned potential had quenched. A defect's structure is a minimum from a search about one site. It needn't be the lowest there, nor its charge the stable one. The cell has one defect for about 100 O, and a uniform background cancels any charge. Its O are matched to the perfect film's by the least movement, which also names any vacant site, and a distance from the defect is from the nearest of that site and its H. r²SCAN and LAK are meta-GGAs, and HSE06 is a screened hybrid. A quadrupole coupling, as NMR sees it, is C_Q = eQV_zz/h, where V_zz is the largest principal value in size of the electric field gradient at the nucleus, with the atoms at rest and no spin. η is that tensor's asymmetry, from 0 to 1, and near 1 the sign of C_Q means little. Q is 2.85783 for ²H, −25.58 for ¹⁷O, 772 for ¹¹⁵In, 107 for ⁷¹Ga and 122 for ⁶⁷Zn, in mb (Pyykkö, Mol. Phys. 116, 1328, 2018), the last good to 8%. The cores are frozen, so their polarisation is left out. The atoms described are any H, any hydroxyl's O, the nearest metal to any H on metal and, where electrons are trapped, the nearby metal or pair of metals whose spheres gain most s electrons in r²SCAN. Beside an H, those must also match the metals that hold the electrons in our DFT code. If that leaves no O or no metal, the most changed one is added, which is that within 4 Å whose 1s level the defect moves most, up or down. In, Ga and Zn count as bonded to O within 2.65, 2.35 and 2.5 Å, and to H within 2.45, 2.2 and 2.25, and H to O within 1.3. Against PySCF's r²SCAN with all electrons in 11 small molecules, the gradients at In, Ga and Zn were on average 10 to 12% too small with the usual potentials, and 2 to 4% with semicore ones, which free the next s and p shells. With either they were about 4% too small at O, and 3% too large at H. In four cells of amorphous InGaZnO₄, semicore potentials raised In's by 10%, Ga's by 9% and Zn's by 4%. No value here is corrected for that. In five defects' cells with the usual potentials, a cutoff of 600 eV or four k-points moved an element's in r²SCAN by under 1% on average. No larger cell was tried, and no second code has repeated a film. Against seven measured couplings of Zn, Ga and O in crystalline oxides and hydroxides, r²SCAN's median miss was 20%, which misses our bar of 15%, LAK's 20% and HSE06's 18%. r²SCAN's were 20 to 26% too small at three Ga, 43% at the one Zn, and up to 17% too large at three O. With semicore potentials, which we tried afterwards, its median miss was 18%. We found none at In or H, or in a film."], "members": [{"member": "cell 1, site 123, Ga 15 (4 O and 1 H)", "r²SCAN": 16.6, "LAK": 16.6, "HSE06": 16.9}, {"member": "cell 2, site 131, Ga 23 (3 O and 1 H)", "note": "Its form leaves a lasting rearrangement of the film.", "r²SCAN": 11.9, "LAK": 11.9, "HSE06": 12.5}, {"member": "cell 3, site 113, Ga 0 (3 O and 1 H)", "r²SCAN": 20.7, "LAK": 20.6, "HSE06": 21.0}, {"member": "cell 5, site 116, Ga 1 (3 O and 1 H)", "r²SCAN": 18.4, "LAK": 18.1, "HSE06": 18.6}, {"member": "cell 5, site 116, Ga 13 (4 O and 1 H)", "r²SCAN": 20.1, "LAK": 20.4, "HSE06": 20.6}, {"member": "cell 6, site 126, Ga 13 (3 O and 1 H)", "note": "Its form leaves a lasting rearrangement of the film.", "r²SCAN": 19.6, "LAK": 19.7, "HSE06": 20.1}, {"member": "cell 7, site 107, Ga 7 (3 O and 1 H)", "note": "Its form leaves a lasting rearrangement of the film.", "r²SCAN": 11.7, "LAK": 11.6, "HSE06": 11.9}], "agreement": {"margin": 0.2, "all methods": {"on_each_member's_sign": {"agree": 7, "disagree": 0}, "on_each_pair's_order": {"agree": 19, "disagree": 0, "too_close_to_tell": 2}}, "LAK against r²SCAN": {"on_each_member's_sign": {"agree": 7, "disagree": 0}, "on_each_pair's_order": {"agree": 19, "disagree": 0, "too_close_to_tell": 2}, "mean_difference": -0.0143, "mean_absolute_difference_as_percent_of_the_mean_size": 0.8, "mean_absolute_difference_in_changes_between_members_as_percent_of_their_mean_size": 5.0}, "HSE06 against r²SCAN": {"on_each_member's_sign": {"agree": 7, "disagree": 0}, "on_each_pair's_order": {"agree": 20, "disagree": 0, "too_close_to_tell": 1}, "mean_difference": 0.371, "mean_absolute_difference_as_percent_of_the_mean_size": 2.2, "mean_absolute_difference_in_changes_between_members_as_percent_of_their_mean_size": 4.3}}}, {"quantity": "the size of ²H's C_Q at an H on metal at charge +2, in MHz", "methods_and_checks": ["Plane-wave PAW DFT in VASP 6.6.1, with the potentials In_d, Ga_d_GW, Zn, O and H, at 450 eV, in a periodic amorphous cell of about 72 metal atoms, made self-consistent at the one k-point (¼, ¼, ¼). Each run begins with a rough one in PBEsol, which in a charged cell gives a BRMIX warning, as it starts from neutral atoms. Every run is a single point at a structure that r²SCAN relaxed in our DFT code, in a cell that a learned potential had quenched. A defect's structure is a minimum from a search about one site. It needn't be the lowest there, nor its charge the stable one. The cell has one defect for about 100 O, and a uniform background cancels any charge. Its O are matched to the perfect film's by the least movement, which also names any vacant site, and a distance from the defect is from the nearest of that site and its H. r²SCAN and LAK are meta-GGAs, and HSE06 is a screened hybrid. A quadrupole coupling, as NMR sees it, is C_Q = eQV_zz/h, where V_zz is the largest principal value in size of the electric field gradient at the nucleus, with the atoms at rest and no spin. η is that tensor's asymmetry, from 0 to 1, and near 1 the sign of C_Q means little. Q is 2.85783 for ²H, −25.58 for ¹⁷O, 772 for ¹¹⁵In, 107 for ⁷¹Ga and 122 for ⁶⁷Zn, in mb (Pyykkö, Mol. Phys. 116, 1328, 2018), the last good to 8%. The cores are frozen, so their polarisation is left out. The atoms described are any H, any hydroxyl's O, the nearest metal to any H on metal and, where electrons are trapped, the nearby metal or pair of metals whose spheres gain most s electrons in r²SCAN. Beside an H, those must also match the metals that hold the electrons in our DFT code. If that leaves no O or no metal, the most changed one is added, which is that within 4 Å whose 1s level the defect moves most, up or down. In, Ga and Zn count as bonded to O within 2.65, 2.35 and 2.5 Å, and to H within 2.45, 2.2 and 2.25, and H to O within 1.3. Against PySCF's r²SCAN with all electrons in 11 small molecules, the gradients at In, Ga and Zn were on average 10 to 12% too small with the usual potentials, and 2 to 4% with semicore ones, which free the next s and p shells. With either they were about 4% too small at O, and 3% too large at H. In four cells of amorphous InGaZnO₄, semicore potentials raised In's by 10%, Ga's by 9% and Zn's by 4%. No value here is corrected for that. In five defects' cells with the usual potentials, a cutoff of 600 eV or four k-points moved an element's in r²SCAN by under 1% on average. No larger cell was tried, and no second code has repeated a film. Against seven measured couplings of Zn, Ga and O in crystalline oxides and hydroxides, r²SCAN's median miss was 20%, which misses our bar of 15%, LAK's 20% and HSE06's 18%. r²SCAN's were 20 to 26% too small at three Ga, 43% at the one Zn, and up to 17% too large at three O. With semicore potentials, which we tried afterwards, its median miss was 18%. We found none at In or H, or in a film."], "members": [{"member": "cell 1, site 123, H 155 (GaZn2)", "r²SCAN": 0.03, "LAK": 0.031, "HSE06": 0.032}, {"member": "cell 2, site 131, H 155 (Ga2)", "r²SCAN": 0.068, "LAK": 0.071, "HSE06": 0.071}, {"member": "cell 3, site 113, H 155 (Zn2)", "note": "Its form leaves a lasting rearrangement of the film.", "r²SCAN": 0.048, "LAK": 0.049, "HSE06": 0.049}, {"member": "cell 4, site 104, H 155 (Zn2)", "r²SCAN": 0.051, "LAK": 0.052, "HSE06": 0.052}, {"member": "cell 5, site 116, H 155 (Ga2)", "r²SCAN": 0.081, "LAK": 0.085, "HSE06": 0.083}, {"member": "cell 6, site 126, H 155 (Ga)", "r²SCAN": 0.073, "LAK": 0.076, "HSE06": 0.074}, {"member": "cell 7, site 107, H 155 (GaZn)", "r²SCAN": 0.061, "LAK": 0.063, "HSE06": 0.063}], "agreement": {"margin": 0.002, "all methods": {"on_each_member's_sign": {"agree": 7, "disagree": 0}, "on_each_pair's_order": {"agree": 21, "disagree": 0}}, "LAK against r²SCAN": {"on_each_member's_sign": {"agree": 7, "disagree": 0}, "on_each_pair's_order": {"agree": 21, "disagree": 0}, "mean_difference": 0.00214, "mean_absolute_difference_as_percent_of_the_mean_size": 3.6, "mean_absolute_difference_in_changes_between_members_as_percent_of_their_mean_size": 6.8}, "HSE06 against r²SCAN": {"on_each_member's_sign": {"agree": 7, "disagree": 0}, "on_each_pair's_order": {"agree": 21, "disagree": 0}, "mean_difference": 0.00171, "mean_absolute_difference_as_percent_of_the_mean_size": 2.9, "mean_absolute_difference_in_changes_between_members_as_percent_of_their_mean_size": 4.1}}}, {"quantity": "the size of ²H's C_Q at an H on metal at charge 0, in MHz", "methods_and_checks": ["Plane-wave PAW DFT in VASP 6.6.1, with the potentials In_d, Ga_d_GW, Zn, O and H, at 450 eV, in a periodic amorphous cell of about 72 metal atoms, made self-consistent at the one k-point (¼, ¼, ¼). Each run begins with a rough one in PBEsol, which in a charged cell gives a BRMIX warning, as it starts from neutral atoms. Every run is a single point at a structure that r²SCAN relaxed in our DFT code, in a cell that a learned potential had quenched. A defect's structure is a minimum from a search about one site. It needn't be the lowest there, nor its charge the stable one. The cell has one defect for about 100 O, and a uniform background cancels any charge. Its O are matched to the perfect film's by the least movement, which also names any vacant site, and a distance from the defect is from the nearest of that site and its H. r²SCAN and LAK are meta-GGAs, and HSE06 is a screened hybrid. A quadrupole coupling, as NMR sees it, is C_Q = eQV_zz/h, where V_zz is the largest principal value in size of the electric field gradient at the nucleus, with the atoms at rest and no spin. η is that tensor's asymmetry, from 0 to 1, and near 1 the sign of C_Q means little. Q is 2.85783 for ²H, −25.58 for ¹⁷O, 772 for ¹¹⁵In, 107 for ⁷¹Ga and 122 for ⁶⁷Zn, in mb (Pyykkö, Mol. Phys. 116, 1328, 2018), the last good to 8%. The cores are frozen, so their polarisation is left out. The atoms described are any H, any hydroxyl's O, the nearest metal to any H on metal and, where electrons are trapped, the nearby metal or pair of metals whose spheres gain most s electrons in r²SCAN. Beside an H, those must also match the metals that hold the electrons in our DFT code. If that leaves no O or no metal, the most changed one is added, which is that within 4 Å whose 1s level the defect moves most, up or down. In, Ga and Zn count as bonded to O within 2.65, 2.35 and 2.5 Å, and to H within 2.45, 2.2 and 2.25, and H to O within 1.3. Against PySCF's r²SCAN with all electrons in 11 small molecules, the gradients at In, Ga and Zn were on average 10 to 12% too small with the usual potentials, and 2 to 4% with semicore ones, which free the next s and p shells. With either they were about 4% too small at O, and 3% too large at H. In four cells of amorphous InGaZnO₄, semicore potentials raised In's by 10%, Ga's by 9% and Zn's by 4%. No value here is corrected for that. In five defects' cells with the usual potentials, a cutoff of 600 eV or four k-points moved an element's in r²SCAN by under 1% on average. No larger cell was tried, and no second code has repeated a film. Against seven measured couplings of Zn, Ga and O in crystalline oxides and hydroxides, r²SCAN's median miss was 20%, which misses our bar of 15%, LAK's 20% and HSE06's 18%. r²SCAN's were 20 to 26% too small at three Ga, 43% at the one Zn, and up to 17% too large at three O. With semicore potentials, which we tried afterwards, its median miss was 18%. We found none at In or H, or in a film."], "members": [{"member": "cell 1, site 123, H 155 (Zn2)", "r²SCAN": 0.042, "LAK": 0.043, "HSE06": 0.044}, {"member": "cell 1, site 123, H 156 (GaZn)", "r²SCAN": 0.1, "LAK": 0.103, "HSE06": 0.103}, {"member": "cell 2, site 131, H 155 (Zn2)", "note": "Its form leaves a lasting rearrangement of the film.", "r²SCAN": 0.055, "LAK": 0.056, "HSE06": 0.057}, {"member": "cell 2, site 131, H 156 (GaZn)", "note": "Its form leaves a lasting rearrangement of the film.", "r²SCAN": 0.054, "LAK": 0.056, "HSE06": 0.056}, {"member": "cell 3, site 113, H 155 (Zn3)", "r²SCAN": 0.046, "LAK": 0.047, "HSE06": 0.049}, {"member": "cell 3, site 113, H 156 (Ga)", "r²SCAN": 0.084, "LAK": 0.088, "HSE06": 0.085}, {"member": "cell 4, site 104, H 155 (Zn2)", "r²SCAN": 0.063, "LAK": 0.065, "HSE06": 0.064}, {"member": "cell 4, site 104, H 156 (Zn2)", "r²SCAN": 0.054, "LAK": 0.056, "HSE06": 0.057}, {"member": "cell 5, site 116, H 155 (GaZn)", "r²SCAN": 0.084, "LAK": 0.087, "HSE06": 0.087}, {"member": "cell 5, site 116, H 156 (GaZn)", "r²SCAN": 0.08, "LAK": 0.084, "HSE06": 0.081}, {"member": "cell 6, site 126, H 155 (Zn2)", "note": "Its form leaves a lasting rearrangement of the film.", "r²SCAN": 0.043, "LAK": 0.045, "HSE06": 0.044}, {"member": "cell 6, site 126, H 156 (GaZn)", "note": "Its form leaves a lasting rearrangement of the film.", "r²SCAN": 0.075, "LAK": 0.078, "HSE06": 0.076}, {"member": "cell 7, site 107, H 155 (GaZn)", "note": "Its form leaves a lasting rearrangement of the film.", "r²SCAN": 0.069, "LAK": 0.071, "HSE06": 0.07}, {"member": "cell 7, site 107, H 156 (Zn)", "note": "Its form leaves a lasting rearrangement of the film.", "r²SCAN": 0.071, "LAK": 0.074, "HSE06": 0.072}], "agreement": {"margin": 0.002, "all methods": {"on_each_member's_sign": {"agree": 14, "disagree": 0}, "on_each_pair's_order": {"agree": 84, "disagree": 0, "too_close_to_tell": 7}}, "LAK against r²SCAN": {"on_each_member's_sign": {"agree": 14, "disagree": 0}, "on_each_pair's_order": {"agree": 84, "disagree": 0, "too_close_to_tell": 7}, "mean_difference": 0.00236, "mean_absolute_difference_as_percent_of_the_mean_size": 3.6, "mean_absolute_difference_in_changes_between_members_as_percent_of_their_mean_size": 5.6}, "HSE06 against r²SCAN": {"on_each_member's_sign": {"agree": 14, "disagree": 0}, "on_each_pair's_order": {"agree": 85, "disagree": 0, "too_close_to_tell": 6}, "mean_difference": 0.00179, "mean_absolute_difference_as_percent_of_the_mean_size": 2.7, "mean_absolute_difference_in_changes_between_members_as_percent_of_their_mean_size": 4.7}}}, {"quantity": "the size of ²H's C_Q at a hydroxyl's H at charge +2, in MHz", "methods_and_checks": ["Plane-wave PAW DFT in VASP 6.6.1, with the potentials In_d, Ga_d_GW, Zn, O and H, at 450 eV, in a periodic amorphous cell of about 72 metal atoms, made self-consistent at the one k-point (¼, ¼, ¼). Each run begins with a rough one in PBEsol, which in a charged cell gives a BRMIX warning, as it starts from neutral atoms. Every run is a single point at a structure that r²SCAN relaxed in our DFT code, in a cell that a learned potential had quenched. A defect's structure is a minimum from a search about one site. It needn't be the lowest there, nor its charge the stable one. The cell has one defect for about 100 O, and a uniform background cancels any charge. Its O are matched to the perfect film's by the least movement, which also names any vacant site, and a distance from the defect is from the nearest of that site and its H. r²SCAN and LAK are meta-GGAs, and HSE06 is a screened hybrid. A quadrupole coupling, as NMR sees it, is C_Q = eQV_zz/h, where V_zz is the largest principal value in size of the electric field gradient at the nucleus, with the atoms at rest and no spin. η is that tensor's asymmetry, from 0 to 1, and near 1 the sign of C_Q means little. Q is 2.85783 for ²H, −25.58 for ¹⁷O, 772 for ¹¹⁵In, 107 for ⁷¹Ga and 122 for ⁶⁷Zn, in mb (Pyykkö, Mol. Phys. 116, 1328, 2018), the last good to 8%. The cores are frozen, so their polarisation is left out. The atoms described are any H, any hydroxyl's O, the nearest metal to any H on metal and, where electrons are trapped, the nearby metal or pair of metals whose spheres gain most s electrons in r²SCAN. Beside an H, those must also match the metals that hold the electrons in our DFT code. If that leaves no O or no metal, the most changed one is added, which is that within 4 Å whose 1s level the defect moves most, up or down. In, Ga and Zn count as bonded to O within 2.65, 2.35 and 2.5 Å, and to H within 2.45, 2.2 and 2.25, and H to O within 1.3. Against PySCF's r²SCAN with all electrons in 11 small molecules, the gradients at In, Ga and Zn were on average 10 to 12% too small with the usual potentials, and 2 to 4% with semicore ones, which free the next s and p shells. With either they were about 4% too small at O, and 3% too large at H. In four cells of amorphous InGaZnO₄, semicore potentials raised In's by 10%, Ga's by 9% and Zn's by 4%. No value here is corrected for that. In five defects' cells with the usual potentials, a cutoff of 600 eV or four k-points moved an element's in r²SCAN by under 1% on average. No larger cell was tried, and no second code has repeated a film. Against seven measured couplings of Zn, Ga and O in crystalline oxides and hydroxides, r²SCAN's median miss was 20%, which misses our bar of 15%, LAK's 20% and HSE06's 18%. r²SCAN's were 20 to 26% too small at three Ga, 43% at the one Zn, and up to 17% too large at three O. With semicore potentials, which we tried afterwards, its median miss was 18%. We found none at In or H, or in a film."], "members": [{"member": "cell 1, site 123, H 156 (Zn2)", "r²SCAN": 0.286, "LAK": 0.287, "HSE06": 0.288}, {"member": "cell 2, site 131, H 156 (GaZn2)", "r²SCAN": 0.152, "LAK": 0.149, "HSE06": 0.152}, {"member": "cell 3, site 113, H 156 (GaZn2)", "note": "Its form leaves a lasting rearrangement of the film.", "r²SCAN": 0.176, "LAK": 0.173, "HSE06": 0.177}, {"member": "cell 4, site 104, H 156 (GaZn2)", "r²SCAN": 0.236, "LAK": 0.235, "HSE06": 0.237}, {"member": "cell 5, site 116, H 156 (GaZn)", "r²SCAN": 0.186, "LAK": 0.183, "HSE06": 0.186}, {"member": "cell 6, site 126, H 156 (GaZn2)", "r²SCAN": 0.288, "LAK": 0.288, "HSE06": 0.29}, {"member": "cell 7, site 107, H 156 (Zn3)", "r²SCAN": 0.281, "LAK": 0.281, "HSE06": 0.282}], "agreement": {"margin": 0.002, "all methods": {"on_each_member's_sign": {"agree": 7, "disagree": 0}, "on_each_pair's_order": {"agree": 20, "disagree": 0, "too_close_to_tell": 1}}, "LAK against r²SCAN": {"on_each_member's_sign": {"agree": 7, "disagree": 0}, "on_each_pair's_order": {"agree": 20, "disagree": 0, "too_close_to_tell": 1}, "mean_difference": -0.00129, "mean_absolute_difference_as_percent_of_the_mean_size": 0.7, "mean_absolute_difference_in_changes_between_members_as_percent_of_their_mean_size": 2.9}, "HSE06 against r²SCAN": {"on_each_member's_sign": {"agree": 7, "disagree": 0}, "on_each_pair's_order": {"agree": 20, "disagree": 0, "too_close_to_tell": 1}, "mean_difference": 0.001, "mean_absolute_difference_as_percent_of_the_mean_size": 0.4, "mean_absolute_difference_in_changes_between_members_as_percent_of_their_mean_size": 1.4}}}, {"quantity": "the size of ¹⁷O's C_Q at a hydroxyl's O at charge +2, in MHz", "methods_and_checks": ["Plane-wave PAW DFT in VASP 6.6.1, with the potentials In_d, Ga_d_GW, Zn, O and H, at 450 eV, in a periodic amorphous cell of about 72 metal atoms, made self-consistent at the one k-point (¼, ¼, ¼). Each run begins with a rough one in PBEsol, which in a charged cell gives a BRMIX warning, as it starts from neutral atoms. Every run is a single point at a structure that r²SCAN relaxed in our DFT code, in a cell that a learned potential had quenched. A defect's structure is a minimum from a search about one site. It needn't be the lowest there, nor its charge the stable one. The cell has one defect for about 100 O, and a uniform background cancels any charge. Its O are matched to the perfect film's by the least movement, which also names any vacant site, and a distance from the defect is from the nearest of that site and its H. r²SCAN and LAK are meta-GGAs, and HSE06 is a screened hybrid. A quadrupole coupling, as NMR sees it, is C_Q = eQV_zz/h, where V_zz is the largest principal value in size of the electric field gradient at the nucleus, with the atoms at rest and no spin. η is that tensor's asymmetry, from 0 to 1, and near 1 the sign of C_Q means little. Q is 2.85783 for ²H, −25.58 for ¹⁷O, 772 for ¹¹⁵In, 107 for ⁷¹Ga and 122 for ⁶⁷Zn, in mb (Pyykkö, Mol. Phys. 116, 1328, 2018), the last good to 8%. The cores are frozen, so their polarisation is left out. The atoms described are any H, any hydroxyl's O, the nearest metal to any H on metal and, where electrons are trapped, the nearby metal or pair of metals whose spheres gain most s electrons in r²SCAN. Beside an H, those must also match the metals that hold the electrons in our DFT code. If that leaves no O or no metal, the most changed one is added, which is that within 4 Å whose 1s level the defect moves most, up or down. In, Ga and Zn count as bonded to O within 2.65, 2.35 and 2.5 Å, and to H within 2.45, 2.2 and 2.25, and H to O within 1.3. Against PySCF's r²SCAN with all electrons in 11 small molecules, the gradients at In, Ga and Zn were on average 10 to 12% too small with the usual potentials, and 2 to 4% with semicore ones, which free the next s and p shells. With either they were about 4% too small at O, and 3% too large at H. In four cells of amorphous InGaZnO₄, semicore potentials raised In's by 10%, Ga's by 9% and Zn's by 4%. No value here is corrected for that. In five defects' cells with the usual potentials, a cutoff of 600 eV or four k-points moved an element's in r²SCAN by under 1% on average. No larger cell was tried, and no second code has repeated a film. Against seven measured couplings of Zn, Ga and O in crystalline oxides and hydroxides, r²SCAN's median miss was 20%, which misses our bar of 15%, LAK's 20% and HSE06's 18%. r²SCAN's were 20 to 26% too small at three Ga, 43% at the one Zn, and up to 17% too large at three O. With semicore potentials, which we tried afterwards, its median miss was 18%. We found none at In or H, or in a film."], "members": [{"member": "cell 1, site 123, O 86 (Zn2)", "r²SCAN": 6.32, "LAK": 6.55, "HSE06": 6.42}, {"member": "cell 2, site 131, O 122 (GaZn2)", "r²SCAN": 4.32, "LAK": 4.32, "HSE06": 4.44}, {"member": "cell 3, site 113, O 145 (GaZn2)", "note": "Its form leaves a lasting rearrangement of the film.", "r²SCAN": 4.47, "LAK": 4.45, "HSE06": 4.55}, {"member": "cell 4, site 104, O 121 (GaZn2)", "r²SCAN": 5.56, "LAK": 5.74, "HSE06": 5.65}, {"member": "cell 5, site 116, O 116 (GaZn)", "r²SCAN": 5.6, "LAK": 5.38, "HSE06": 5.75}, {"member": "cell 6, site 126, O 120 (GaZn2)", "r²SCAN": 5.87, "LAK": 6.08, "HSE06": 5.95}, {"member": "cell 7, site 107, O 132 (Zn3)", "r²SCAN": 6.08, "LAK": 6.34, "HSE06": 6.12}], "agreement": {"margin": 0.02, "all methods": {"on_each_member's_sign": {"agree": 7, "disagree": 0}, "on_each_pair's_order": {"agree": 20, "disagree": 1}}, "LAK against r²SCAN": {"on_each_member's_sign": {"agree": 7, "disagree": 0}, "on_each_pair's_order": {"agree": 20, "disagree": 1}, "mean_difference": 0.0914, "mean_absolute_difference_as_percent_of_the_mean_size": 2.9, "mean_absolute_difference_in_changes_between_members_as_percent_of_their_mean_size": 22.6}, "HSE06 against r²SCAN": {"on_each_member's_sign": {"agree": 7, "disagree": 0}, "on_each_pair's_order": {"agree": 21, "disagree": 0}, "mean_difference": 0.0943, "mean_absolute_difference_as_percent_of_the_mean_size": 1.7, "mean_absolute_difference_in_changes_between_members_as_percent_of_their_mean_size": 4.5}}}, {"quantity": "the size of ¹⁷O's C_Q at the most changed O within 4 Å at charge 0, in MHz", "methods_and_checks": ["Plane-wave PAW DFT in VASP 6.6.1, with the potentials In_d, Ga_d_GW, Zn, O and H, at 450 eV, in a periodic amorphous cell of about 72 metal atoms, made self-consistent at the one k-point (¼, ¼, ¼). Each run begins with a rough one in PBEsol, which in a charged cell gives a BRMIX warning, as it starts from neutral atoms. Every run is a single point at a structure that r²SCAN relaxed in our DFT code, in a cell that a learned potential had quenched. A defect's structure is a minimum from a search about one site. It needn't be the lowest there, nor its charge the stable one. The cell has one defect for about 100 O, and a uniform background cancels any charge. Its O are matched to the perfect film's by the least movement, which also names any vacant site, and a distance from the defect is from the nearest of that site and its H. r²SCAN and LAK are meta-GGAs, and HSE06 is a screened hybrid. A quadrupole coupling, as NMR sees it, is C_Q = eQV_zz/h, where V_zz is the largest principal value in size of the electric field gradient at the nucleus, with the atoms at rest and no spin. η is that tensor's asymmetry, from 0 to 1, and near 1 the sign of C_Q means little. Q is 2.85783 for ²H, −25.58 for ¹⁷O, 772 for ¹¹⁵In, 107 for ⁷¹Ga and 122 for ⁶⁷Zn, in mb (Pyykkö, Mol. Phys. 116, 1328, 2018), the last good to 8%. The cores are frozen, so their polarisation is left out. The atoms described are any H, any hydroxyl's O, the nearest metal to any H on metal and, where electrons are trapped, the nearby metal or pair of metals whose spheres gain most s electrons in r²SCAN. Beside an H, those must also match the metals that hold the electrons in our DFT code. If that leaves no O or no metal, the most changed one is added, which is that within 4 Å whose 1s level the defect moves most, up or down. In, Ga and Zn count as bonded to O within 2.65, 2.35 and 2.5 Å, and to H within 2.45, 2.2 and 2.25, and H to O within 1.3. Against PySCF's r²SCAN with all electrons in 11 small molecules, the gradients at In, Ga and Zn were on average 10 to 12% too small with the usual potentials, and 2 to 4% with semicore ones, which free the next s and p shells. With either they were about 4% too small at O, and 3% too large at H. In four cells of amorphous InGaZnO₄, semicore potentials raised In's by 10%, Ga's by 9% and Zn's by 4%. No value here is corrected for that. In five defects' cells with the usual potentials, a cutoff of 600 eV or four k-points moved an element's in r²SCAN by under 1% on average. No larger cell was tried, and no second code has repeated a film. Against seven measured couplings of Zn, Ga and O in crystalline oxides and hydroxides, r²SCAN's median miss was 20%, which misses our bar of 15%, LAK's 20% and HSE06's 18%. r²SCAN's were 20 to 26% too small at three Ga, 43% at the one Zn, and up to 17% too large at three O. With semicore potentials, which we tried afterwards, its median miss was 18%. We found none at In or H, or in a film."], "members": [{"member": "cell 1, site 123, O 86 (Zn3)", "r²SCAN": 4.77, "LAK": 4.38, "HSE06": 4.93}, {"member": "cell 2, site 131, O 115 (Ga2Zn2)", "note": "Its form leaves a lasting rearrangement of the film.", "r²SCAN": 2.99, "LAK": 2.84, "HSE06": 3.13}, {"member": "cell 3, site 113, O 134 (GaZn2)", "r²SCAN": 4.3, "LAK": 3.95, "HSE06": 4.5}, {"member": "cell 4, site 104, O 122 (Ga2Zn)", "r²SCAN": 2.88, "LAK": 2.66, "HSE06": 3.01}, {"member": "cell 5, site 116, O 124 (Ga2Zn2)", "r²SCAN": 3.75, "LAK": 3.55, "HSE06": 3.88}, {"member": "cell 6, site 126, O 101 (GaZn3)", "note": "Its form leaves a lasting rearrangement of the film.", "r²SCAN": 2.41, "LAK": 2.32, "HSE06": 2.53}, {"member": "cell 7, site 107, O 132 (Zn4)", "note": "Its form leaves a lasting rearrangement of the film.", "r²SCAN": 1.89, "LAK": 1.86, "HSE06": 1.9}], "agreement": {"margin": 0.02, "all methods": {"on_each_member's_sign": {"agree": 7, "disagree": 0}, "on_each_pair's_order": {"agree": 21, "disagree": 0}}, "LAK against r²SCAN": {"on_each_member's_sign": {"agree": 7, "disagree": 0}, "on_each_pair's_order": {"agree": 21, "disagree": 0}, "mean_difference": -0.204, "mean_absolute_difference_as_percent_of_the_mean_size": 6.2, "mean_absolute_difference_in_changes_between_members_as_percent_of_their_mean_size": 12.6}, "HSE06 against r²SCAN": {"on_each_member's_sign": {"agree": 7, "disagree": 0}, "on_each_pair's_order": {"agree": 21, "disagree": 0}, "mean_difference": 0.127, "mean_absolute_difference_as_percent_of_the_mean_size": 3.9, "mean_absolute_difference_in_changes_between_members_as_percent_of_their_mean_size": 5.0}}}, {"quantity": "the size of ⁶⁷Zn's C_Q at the nearest metal to an H on metal at charge +2, in MHz", "methods_and_checks": ["Plane-wave PAW DFT in VASP 6.6.1, with the potentials In_d, Ga_d_GW, Zn, O and H, at 450 eV, in a periodic amorphous cell of about 72 metal atoms, made self-consistent at the one k-point (¼, ¼, ¼). Each run begins with a rough one in PBEsol, which in a charged cell gives a BRMIX warning, as it starts from neutral atoms. Every run is a single point at a structure that r²SCAN relaxed in our DFT code, in a cell that a learned potential had quenched. A defect's structure is a minimum from a search about one site. It needn't be the lowest there, nor its charge the stable one. The cell has one defect for about 100 O, and a uniform background cancels any charge. Its O are matched to the perfect film's by the least movement, which also names any vacant site, and a distance from the defect is from the nearest of that site and its H. r²SCAN and LAK are meta-GGAs, and HSE06 is a screened hybrid. A quadrupole coupling, as NMR sees it, is C_Q = eQV_zz/h, where V_zz is the largest principal value in size of the electric field gradient at the nucleus, with the atoms at rest and no spin. η is that tensor's asymmetry, from 0 to 1, and near 1 the sign of C_Q means little. Q is 2.85783 for ²H, −25.58 for ¹⁷O, 772 for ¹¹⁵In, 107 for ⁷¹Ga and 122 for ⁶⁷Zn, in mb (Pyykkö, Mol. Phys. 116, 1328, 2018), the last good to 8%. The cores are frozen, so their polarisation is left out. The atoms described are any H, any hydroxyl's O, the nearest metal to any H on metal and, where electrons are trapped, the nearby metal or pair of metals whose spheres gain most s electrons in r²SCAN. Beside an H, those must also match the metals that hold the electrons in our DFT code. If that leaves no O or no metal, the most changed one is added, which is that within 4 Å whose 1s level the defect moves most, up or down. In, Ga and Zn count as bonded to O within 2.65, 2.35 and 2.5 Å, and to H within 2.45, 2.2 and 2.25, and H to O within 1.3. Against PySCF's r²SCAN with all electrons in 11 small molecules, the gradients at In, Ga and Zn were on average 10 to 12% too small with the usual potentials, and 2 to 4% with semicore ones, which free the next s and p shells. With either they were about 4% too small at O, and 3% too large at H. In four cells of amorphous InGaZnO₄, semicore potentials raised In's by 10%, Ga's by 9% and Zn's by 4%. No value here is corrected for that. In five defects' cells with the usual potentials, a cutoff of 600 eV or four k-points moved an element's in r²SCAN by under 1% on average. No larger cell was tried, and no second code has repeated a film. Against seven measured couplings of Zn, Ga and O in crystalline oxides and hydroxides, r²SCAN's median miss was 20%, which misses our bar of 15%, LAK's 20% and HSE06's 18%. r²SCAN's were 20 to 26% too small at three Ga, 43% at the one Zn, and up to 17% too large at three O. With semicore potentials, which we tried afterwards, its median miss was 18%. We found none at In or H, or in a film."], "members": [{"member": "cell 1, site 123, Zn 33 (3 O and 1 H)", "r²SCAN": 35.4, "LAK": 35.5, "HSE06": 37.2}, {"member": "cell 3, site 113, Zn 54 (3 O and 1 H)", "note": "Its form leaves a lasting rearrangement of the film.", "r²SCAN": 15.3, "LAK": 15.6, "HSE06": 15.7}, {"member": "cell 4, site 104, Zn 41 (3 O and 1 H)", "r²SCAN": 16.8, "LAK": 16.9, "HSE06": 17.3}], "agreement": {"margin": 0.2, "all methods": {"on_each_member's_sign": {"agree": 3, "disagree": 0}, "on_each_pair's_order": {"agree": 3, "disagree": 0}}, "LAK against r²SCAN": {"on_each_member's_sign": {"agree": 3, "disagree": 0}, "on_each_pair's_order": {"agree": 3, "disagree": 0}, "mean_difference": 0.167, "mean_absolute_difference_as_percent_of_the_mean_size": 0.7, "mean_absolute_difference_in_changes_between_members_as_percent_of_their_mean_size": 1.0}, "HSE06 against r²SCAN": {"on_each_member's_sign": {"agree": 3, "disagree": 0}, "on_each_pair's_order": {"agree": 3, "disagree": 0}, "mean_difference": 0.9, "mean_absolute_difference_as_percent_of_the_mean_size": 4.0, "mean_absolute_difference_in_changes_between_members_as_percent_of_their_mean_size": 7.0}}}, {"quantity": "the size of ⁶⁷Zn's C_Q at the nearest metal to an H on metal at charge 0, in MHz", "methods_and_checks": ["Plane-wave PAW DFT in VASP 6.6.1, with the potentials In_d, Ga_d_GW, Zn, O and H, at 450 eV, in a periodic amorphous cell of about 72 metal atoms, made self-consistent at the one k-point (¼, ¼, ¼). Each run begins with a rough one in PBEsol, which in a charged cell gives a BRMIX warning, as it starts from neutral atoms. Every run is a single point at a structure that r²SCAN relaxed in our DFT code, in a cell that a learned potential had quenched. A defect's structure is a minimum from a search about one site. It needn't be the lowest there, nor its charge the stable one. The cell has one defect for about 100 O, and a uniform background cancels any charge. Its O are matched to the perfect film's by the least movement, which also names any vacant site, and a distance from the defect is from the nearest of that site and its H. r²SCAN and LAK are meta-GGAs, and HSE06 is a screened hybrid. A quadrupole coupling, as NMR sees it, is C_Q = eQV_zz/h, where V_zz is the largest principal value in size of the electric field gradient at the nucleus, with the atoms at rest and no spin. η is that tensor's asymmetry, from 0 to 1, and near 1 the sign of C_Q means little. Q is 2.85783 for ²H, −25.58 for ¹⁷O, 772 for ¹¹⁵In, 107 for ⁷¹Ga and 122 for ⁶⁷Zn, in mb (Pyykkö, Mol. Phys. 116, 1328, 2018), the last good to 8%. The cores are frozen, so their polarisation is left out. The atoms described are any H, any hydroxyl's O, the nearest metal to any H on metal and, where electrons are trapped, the nearby metal or pair of metals whose spheres gain most s electrons in r²SCAN. Beside an H, those must also match the metals that hold the electrons in our DFT code. If that leaves no O or no metal, the most changed one is added, which is that within 4 Å whose 1s level the defect moves most, up or down. In, Ga and Zn count as bonded to O within 2.65, 2.35 and 2.5 Å, and to H within 2.45, 2.2 and 2.25, and H to O within 1.3. Against PySCF's r²SCAN with all electrons in 11 small molecules, the gradients at In, Ga and Zn were on average 10 to 12% too small with the usual potentials, and 2 to 4% with semicore ones, which free the next s and p shells. With either they were about 4% too small at O, and 3% too large at H. In four cells of amorphous InGaZnO₄, semicore potentials raised In's by 10%, Ga's by 9% and Zn's by 4%. No value here is corrected for that. In five defects' cells with the usual potentials, a cutoff of 600 eV or four k-points moved an element's in r²SCAN by under 1% on average. No larger cell was tried, and no second code has repeated a film. Against seven measured couplings of Zn, Ga and O in crystalline oxides and hydroxides, r²SCAN's median miss was 20%, which misses our bar of 15%, LAK's 20% and HSE06's 18%. r²SCAN's were 20 to 26% too small at three Ga, 43% at the one Zn, and up to 17% too large at three O. With semicore potentials, which we tried afterwards, its median miss was 18%. We found none at In or H, or in a film."], "members": [{"member": "cell 1, site 123, Zn 59 (3 O and 1 H)", "r²SCAN": 21.0, "LAK": 21.2, "HSE06": 21.2}, {"member": "cell 2, site 131, Zn 59 (3 O and 1 H)", "note": "Its form leaves a lasting rearrangement of the film.", "r²SCAN": 13.6, "LAK": 14.0, "HSE06": 13.9}, {"member": "cell 3, site 113, Zn 36 (3 O and 1 H)", "r²SCAN": 26.4, "LAK": 26.8, "HSE06": 27.4}, {"member": "cell 4, site 104, Zn 41 (3 O and 1 H)", "r²SCAN": 15.7, "LAK": 15.9, "HSE06": 16.3}, {"member": "cell 4, site 104, Zn 62 (3 O and 1 H)", "r²SCAN": 27.5, "LAK": 27.9, "HSE06": 28.1}, {"member": "cell 6, site 126, Zn 68 (3 O and 1 H)", "note": "Its form leaves a lasting rearrangement of the film.", "r²SCAN": 21.1, "LAK": 21.5, "HSE06": 22.1}, {"member": "cell 7, site 107, Zn 57 (3 O and 1 H)", "note": "Its form leaves a lasting rearrangement of the film.", "r²SCAN": 52.5, "LAK": 52.6, "HSE06": 54.7}], "agreement": {"margin": 0.2, "all methods": {"on_each_member's_sign": {"agree": 7, "disagree": 0}, "on_each_pair's_order": {"agree": 20, "disagree": 0, "too_close_to_tell": 1}}, "LAK against r²SCAN": {"on_each_member's_sign": {"agree": 7, "disagree": 0}, "on_each_pair's_order": {"agree": 20, "disagree": 0, "too_close_to_tell": 1}, "mean_difference": 0.3, "mean_absolute_difference_as_percent_of_the_mean_size": 1.2, "mean_absolute_difference_in_changes_between_members_as_percent_of_their_mean_size": 1.0}, "HSE06 against r²SCAN": {"on_each_member's_sign": {"agree": 7, "disagree": 0}, "on_each_pair's_order": {"agree": 20, "disagree": 0, "too_close_to_tell": 1}, "mean_difference": 0.843, "mean_absolute_difference_as_percent_of_the_mean_size": 3.3, "mean_absolute_difference_in_changes_between_members_as_percent_of_their_mean_size": 5.4}}}, {"quantity": "the size of ⁷¹Ga's C_Q at the nearest metal to an H on metal at charge +2, in MHz", "methods_and_checks": ["Plane-wave PAW DFT in VASP 6.6.1, with the potentials In_d, Ga_d_GW, Zn, O and H, at 450 eV, in a periodic amorphous cell of about 72 metal atoms, made self-consistent at the one k-point (¼, ¼, ¼). Each run begins with a rough one in PBEsol, which in a charged cell gives a BRMIX warning, as it starts from neutral atoms. Every run is a single point at a structure that r²SCAN relaxed in our DFT code, in a cell that a learned potential had quenched. A defect's structure is a minimum from a search about one site. It needn't be the lowest there, nor its charge the stable one. The cell has one defect for about 100 O, and a uniform background cancels any charge. Its O are matched to the perfect film's by the least movement, which also names any vacant site, and a distance from the defect is from the nearest of that site and its H. r²SCAN and LAK are meta-GGAs, and HSE06 is a screened hybrid. A quadrupole coupling, as NMR sees it, is C_Q = eQV_zz/h, where V_zz is the largest principal value in size of the electric field gradient at the nucleus, with the atoms at rest and no spin. η is that tensor's asymmetry, from 0 to 1, and near 1 the sign of C_Q means little. Q is 2.85783 for ²H, −25.58 for ¹⁷O, 772 for ¹¹⁵In, 107 for ⁷¹Ga and 122 for ⁶⁷Zn, in mb (Pyykkö, Mol. Phys. 116, 1328, 2018), the last good to 8%. The cores are frozen, so their polarisation is left out. The atoms described are any H, any hydroxyl's O, the nearest metal to any H on metal and, where electrons are trapped, the nearby metal or pair of metals whose spheres gain most s electrons in r²SCAN. Beside an H, those must also match the metals that hold the electrons in our DFT code. If that leaves no O or no metal, the most changed one is added, which is that within 4 Å whose 1s level the defect moves most, up or down. In, Ga and Zn count as bonded to O within 2.65, 2.35 and 2.5 Å, and to H within 2.45, 2.2 and 2.25, and H to O within 1.3. Against PySCF's r²SCAN with all electrons in 11 small molecules, the gradients at In, Ga and Zn were on average 10 to 12% too small with the usual potentials, and 2 to 4% with semicore ones, which free the next s and p shells. With either they were about 4% too small at O, and 3% too large at H. In four cells of amorphous InGaZnO₄, semicore potentials raised In's by 10%, Ga's by 9% and Zn's by 4%. No value here is corrected for that. In five defects' cells with the usual potentials, a cutoff of 600 eV or four k-points moved an element's in r²SCAN by under 1% on average. No larger cell was tried, and no second code has repeated a film. Against seven measured couplings of Zn, Ga and O in crystalline oxides and hydroxides, r²SCAN's median miss was 20%, which misses our bar of 15%, LAK's 20% and HSE06's 18%. r²SCAN's were 20 to 26% too small at three Ga, 43% at the one Zn, and up to 17% too large at three O. With semicore potentials, which we tried afterwards, its median miss was 18%. We found none at In or H, or in a film."], "members": [{"member": "cell 2, site 131, Ga 23 (3 O and 1 H)", "r²SCAN": 19.5, "LAK": 19.5, "HSE06": 20.6}, {"member": "cell 5, site 116, Ga 13 (4 O and 1 H)", "r²SCAN": 16.7, "LAK": 16.8, "HSE06": 17.1}, {"member": "cell 6, site 126, Ga 13 (3 O and 1 H)", "r²SCAN": 18.7, "LAK": 18.7, "HSE06": 19.0}, {"member": "cell 7, site 107, Ga 7 (3 O and 1 H)", "r²SCAN": 11.7, "LAK": 11.7, "HSE06": 12.4}], "agreement": {"margin": 0.2, "all methods": {"on_each_member's_sign": {"agree": 4, "disagree": 0}, "on_each_pair's_order": {"agree": 6, "disagree": 0}}, "LAK against r²SCAN": {"on_each_member's_sign": {"agree": 4, "disagree": 0}, "on_each_pair's_order": {"agree": 6, "disagree": 0}, "mean_difference": 0.025, "mean_absolute_difference_as_percent_of_the_mean_size": 0.2, "mean_absolute_difference_in_changes_between_members_as_percent_of_their_mean_size": 1.2}, "HSE06 against r²SCAN": {"on_each_member's_sign": {"agree": 4, "disagree": 0}, "on_each_pair's_order": {"agree": 6, "disagree": 0}, "mean_difference": 0.625, "mean_absolute_difference_as_percent_of_the_mean_size": 3.8, "mean_absolute_difference_in_changes_between_members_as_percent_of_their_mean_size": 10.6}}}]}